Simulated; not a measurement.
{"formula": "Cu5Zn4Al", "space_group": "P4/mmm", "property": "optical response and colour of a metal", "method": {"name": "r²SCAN", "program": "dft", "known_error": "In our tests on 21 metals, its reflectance near 633 nm missed the measured one by 4 percentage points in the median, but by 19 to 28 in copper, TiN and AuAl₂, and in an earlier test by 38 in VN."}, "notes": ["The spectrum is that of independent particles, without local fields or spin–orbit coupling. The free electrons' damping isn't calculated, but taken as 0.1 eV. The transitions between bands are smeared by 0.1 eV, and their lifetimes, which would smooth peaks and dips, are left out.", "A reflectance is a flat surface's at normal incidence, and the colour is that of its mirror reflection in daylight. They and ε are means over polarisations. The film is free-standing and has that mean ε, and the sunlight is AM1.5G. The sphere is far smaller than the wavelength, and a value for a range is a mean over photon energy. The dip is the lowest clear local minimum from 390 to 750 nm, and its place is only rough.", "r²SCAN puts the filled d bands of Cu too high, so any transitions from them begin too low, in a true metal by some tenths of an eV.", "The lowest plasmon is taken as the first energy at which ε₁ rises through zero with an ε₂ under 2, or under 5 if that zero is sharp. The strongest peak of energy loss can lie far higher. Over 8 eV ε₁ often grazes zero, so the plasmon can be many eV wide, and another zero could have counted. Its energy hasn't been tested against measurement."], "structure": {"cell": {"a": 2.927, "c": 14.605}, "sites": [["Cu", "1a", 0, 0, 0], ["Cu", "2g", 0, 0, 0.1991], ["Cu", "2g", 0, 0, 0.3993], ["Zn", "2h", 0.5, 0.5, 0.0994], ["Zn", "2h", 0.5, 0.5, 0.2981], ["Al", "1d", 0.5, 0.5, 0.5]], "relaxed_in": "r²SCAN", "starting_structure": "a calculated one from the Alexandria database"}, "values": {"unscreened_plasma_energy_of_free_electrons_eV": 8.37, "least_unscreened_plasma_energy_over_polarisations_eV": 8.04, "polarisation_of_plasmon_and_onset": "none, as they are those of the mean ε", "lowest_plasmon_eV": 14.04, "interband_onset_eV": null, "reflectance_percent": {"450 nm": 56, "550 nm": 49, "633 nm": 69, "650 nm": 78}, "permittivity_at_633_nm": {"ε1": -6.8, "ε2": 4.9}, "dip_in_reflectance": {"wavelength_nm": 590, "reflectance_percent": 45}, "interband_ε2": {"0.5 eV": 87, "0.75 eV": 20, "1 eV": 11, "1.25 eV": 5.5, "1.5 eV": 3.7, "2 eV": 4.8, "3 eV": 14, "5 eV": 5.4}, "plasmonic_quality_−ε1/ε2_at_633_nm": 1.4, "colour_CIELAB": {"L*": 76, "a*": 8, "b*": -5, "C*": 9}, "sunlight_absorbed_by_an_opaque_piece_percent": 23, "daylight_through_a_10_nm_film_percent": 37, "width_of_hyperbolic_range_eV": 0.0, "absorption_of_a_small_sphere_in_water_um2_per_um3": {"400 to 700 nm": 20, "700 to 1350 nm": 1.3}, "mean_interband_ε2_from_800_to_2500_nm": 17}, "ground_state": {"method": "r²SCAN", "program": "dft", "energy_above_hull_meV_per_atom": 20, "magnetic_order": "none"}, "notes_on_the_results": {"notes": ["The free electrons' plasma energy is 8.37 eV (8.5 across c and 8.0 along c). With the transitions between bands, the lowest plasmon lies at 14.04 eV, where the mean ε₁ rises through zero and ε₂, with the free electrons' part, is 0.99.", "Up to 8 eV, the mean ε₂ of the transitions between bands has a local peak of 16 at 2.6 eV. It is already over 1 at 0.3 eV, the lowest energy that is looked at, so no onset is given. A clear window, in which it stays under 1 just above the plasmon, is looked for only where the plasmon lies under 5 eV.", "At 633 nm, depending on the polarisation, it reflects 68% across c and 71% along c, a contrast of 4 points by the unrounded values.", "Between 0.5 and 5 eV, a small sphere of it in water absorbs with its most prominent peak at 1.99 eV, where its cross-section for each volume is 37 μm² per μm³ and ε is −4.0 + 3.9i for the polarisation that absorbs most. By 5 eV that cross-section has risen further, to 99. The sphere's plasmon needs ε₁ near −3.5 and a small ε₂.", "From 2.09 eV to 2.24 eV, ε₁ is negative for one polarisation and positive for another. But to count as hyperbolic it has to be larger in size than ε₂ in both, and no such range is 0.05 eV wide. Within that stretch it comes nearest at 2.16 eV, where ε is −2.2 + 11i across c and 0.77 + 12i along c."]}, "run_times": {"this_property": ["r²SCAN single point with independent-particle optics (10 atoms, 484 k-points, 242-point k-mesh for the optics, 116 bands, k·p interpolation between the k-points): 1.7 min on 4 vCPUs (AMD EPYC)."]}}